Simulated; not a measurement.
{"formula": "Ni2Pt", "space_group": "Immm", "property": "magnetic moments under pressure", "method": {"name": "r²SCAN, from cells of slightly less and more volume with the shape and atoms relaxed, at 0 K", "program": "dft", "known_error": "In our tests of r²SCAN on three strongly magnetic metals, the net moment's fall with pressure was within 12% of the measured one in two of them, but three times too small in YFe₂, and in 29 crystals whose d ln m/d ln V was 1 or more, another meta-GGA found no magnetic order in half, and typically differed by a factor of two in the rest."}, "notes": ["The values leave out spin–orbit coupling.", "The remaining notes are on the crystal's structure and ground state.", "r²SCAN can give a metal moments that are too large, or that the real one lacks, and can choose the wrong order."], "structure": {"cell": {"a": 2.66, "b": 3.577, "c": 7.769}, "sites": [["Ni", "4i", 0, 0, 0.3293], ["Pt", "2a", 0, 0, 0]], "relaxed_in": "r²SCAN", "starting_structure": "a calculated one from the Alexandria database"}, "values": {"log_moment_slope_with_log_volume": 0.88, "hydrostatic_bulk_modulus_GPa": 225}, "ground_state": {"method": "r²SCAN", "program": "dft", "energy_above_hull_meV_per_atom": 15, "magnetic_order": "ferromagnetic"}, "notes_on_the_results": {"notes": ["With 2% less and more volume (steps of 0.02 in ln V), and the shape and atoms relaxed, in the same magnetic order, the pressure changes by +4.73 and −4.27 GPa, which is a bulk modulus of 225 GPa. Each 1% of volume changes a by 0.30%, b by 0.44% and c by 0.26%.", "The integral of the spin density's size, which is 0.80 μB per atom, changes by −1.77% when squeezed and by +1.74% when stretched, so d ln m/d ln V is 0.88. The net moment changes by −0.031 and +0.031 μB per formula unit.", "The remaining notes are on the crystal's structure and ground state.", "Another structure of this formula, one from Alexandria in space group Cmcm, lies 8 meV per atom below the crystal."]}, "run_times": {"this_property": ["r²SCAN relaxation in a fixed cell, 8 runs (3 atoms, 6,000 k-points, spin-polarised): from 19 s (1 step) to 26 s (3 steps) on 16 vCPUs, summing to 2.9 min."]}}